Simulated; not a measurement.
{"material": "amorphous SiO₂/largely crystalline HfO₂ with an oxide layer of In, at 3.6×10¹⁴ cations/cm²", "family": "thinner and thicker dipole layers between amorphous silica and largely crystalline hafnia", "design": {"dopant": "In", "codopant": null, "share": 50, "cations": 4}, "added_cations_1e14_per_cm2": {"In": 3.63}, "method": "Learned potentials made this structure. NEP89 quenched the two films, and PET-MAD relaxed them, and then, with every mass set to 25 u, melted the middle of the stack at 5000 K, held it at 3200 K for 4.5 ps, cooled it to 1400 K in 9 ps and then to 100 K, and relaxed it. r²SCAN at 500 eV (PAW, Γ point, dipole correction) then relaxed it for up to 12 steps, towards 0.12 eV/Å. Atoms tagged 0 stayed where the potentials put them, and those tagged 2 moved as one body. The undoped stacks' and crystalline oxides' values were calculated beforehand in the DFT code, with the same PAW files. A threshold shift is the vacuum step of a blank, which is the same stack with a layer of HfO₂, less this stack's. The blank's layer has as many cations as this one. What HSE06 adds to the blank is taken from a blank with eight. No cell was tested for whether bonds still join the silica to the hafnia.", "check_against_measurements": "At this dose the method failed its check. With La, Al and Y, mean shifts from the blank were 0.165 V off, where predicting no shift gives 0.166, though the three came out in the measured order. From the stack with no layer, which wasn't the check's zero, they were 0.05 V off. The measured values were interpolated or scaled from other doses, and the other elements and quantities are unchecked at this one. No measured shift was compared for In.", "limits": "There is no silicon channel, gate metal or fixed charge, and the layer was put at the interface by hand. The potentials have no explicit long-range electrostatics. PET-MAD's energies favour large dipoles more than r²SCAN's do, so it probably exaggerates differences between layers. The slab's free faces can set its gap. The melt's height is fixed by an assumed volume for each oxide, which the added thickness mostly repeats.", "note": "This is one small glass. Its step scatters from glass to glass by 0.6 to 1.2 V, depending on the layer, so only the mean of many is a prediction. A state's shares are as the DFT code divides it among the atoms, and another division would give other shares.", "zero_of_the_shifts": "The blank only adds HfO₂ to HfO₂, which should shift nothing, yet its vacuum step lies 0.21 ± 0.05 V from that of the stack with no layer, for an unknown cause. So the zero of these shifts is unsure by about that much, and those from the blank were mostly more negative than the measured ones. This layer's mean shift is negative from the blank and positive from the stack with no layer, so the calculation doesn't show which way it moves a threshold.", "threshold_shift_of_all_cells_V": {"mean": -0.152, "standard_error": 0.062, "cells": 127, "mean_from_the_stack_with_no_layer": 0.06}, "r2SCAN": {"vacuum_step_hafnia_less_silica_eV": -1.635, "slab_gap_eV": 3.688, "highest_filled_state_shares": {"Si": 0.0, "O": 0.96, "Hf": 0.03, "In": 0.01}, "lowest_empty_state_shares": {"Si": 0.05, "O": 0.55, "Hf": 0.07, "In": 0.33}, "threshold_shift_V": 0.058, "largest_force_left_eV_per_angstrom": 0.075, "dopants": {"In": {"effective_coordination_number": 4.93, "oxygen_bond_angstrom": 2.15, "share_of_its_oxygens_on_Si": 0.5, "share_of_its_oxygens_on_Hf": 0.72}}, "Si_O_Si_bridges": 40, "oxygens_on_one_Si": 16, "O_O_bonds": 0}, "structure_from_the_learned_potentials": {"cell_angstrom": [10.5, 10.5, 28.0], "elements": "Si O O O O Si O Si O O O O O O O O Si O O O O Si Si O Si Si Si Si O O O O O O O O O Si O O O Si Si O O O Si O Si Si Si Si O O Si O O O O O O O Si Si O O Si Si O Si O O O O O O O Hf O O O O O O Hf Hf Hf Hf Hf Hf Hf O O Hf Hf Hf Hf Hf Hf Hf Hf Hf Hf O O O O O Hf O O O Hf O O Hf O O O O O O O O O O O O O Hf O O Hf O O O O O Hf O O O O O O In O O O In In O In O", "tags": "0000011001100101111111111000100010000001101111100111010010010100111111102211121211121211122221211111122122122111212211122212221222112222111221121111111111", "positions_angstrom": [[9.438, 1.567, 7.603], [3.667, 6.087, 7.762], [10.252, 8.343, 5.983], [7.912, 2.169, 7.756], [0.241, 3.894, 8.884], [1.392, 6.732, 12.114], [2.412, 5.766, 18.797], [0.986, 3.529, 7.511], [6.335, 0.138, 7.518], [7.108, 5.465, 11.175], [5.54, 7.363, 12.185], [3.45, 8.221, 9.286], [4.907, 9.695, 5.626], [0.952, 1.677, 11.539], [9.073, 8.654, 8.482], [2.719, 0.513, 13.266], [9.891, 8.937, 12.0], [9.692, 9.908, 16.606], [1.047, 6.018, 10.672], [3.956, 8.547, 14.111], [2.949, 7.172, 12.019], [6.229, 6.747, 10.847], [7.57, 10.404, 13.173], [1.021, 5.772, 13.299], [10.363, 5.117, 9.959], [6.342, 1.71, 7.873], [2.511, 9.424, 8.696], [1.383, 8.343, 6.186], [0.368, 0.726, 14.147], [2.467, 2.821, 7.633], [5.47, 8.047, 7.566], [5.261, 2.635, 7.057], [5.008, 2.236, 11.896], [9.355, 0.16, 6.822], [1.267, 4.969, 6.837], [10.402, 2.577, 6.747], [9.43, 6.233, 9.223], [3.481, 10.419, 6.038], [10.253, 1.352, 8.997], [1.826, 10.369, 9.8], [5.13, 6.325, 9.756], [2.72, 5.62, 6.516], [4.77, 5.253, 15.196], [9.544, 4.434, 11.18], [5.976, 1.707, 9.481], [6.851, 8.824, 16.625], [2.334, 1.373, 17.224], [7.583, 8.795, 6.237], [6.082, 9.27, 6.702], [6.319, 1.789, 11.078], [4.165, 7.296, 13.051], [8.73, 7.607, 9.648], [2.229, 6.995, 5.752], [10.015, 10.17, 10.982], [9.071, 9.065, 6.893], [2.196, 9.582, 5.467], [1.497, 4.837, 16.558], [1.453, 8.596, 7.792], [3.56, 4.339, 5.85], [7.152, 7.765, 9.978], [3.37, 10.364, 7.678], [9.357, 7.726, 11.124], [4.518, 7.212, 8.575], [3.714, 2.834, 6.536], [6.978, 0.421, 11.741], [8.831, 9.356, 13.107], [1.394, 1.485, 13.109], [8.031, 4.278, 11.739], [4.916, 3.65, 15.049], [0.515, 0.704, 10.28], [7.516, 2.87, 11.2], [3.457, 1.497, 5.606], [0.338, 9.706, 20.506], [3.842, 1.932, 20.714], [9.315, 6.27, 15.288], [9.018, 0.827, 18.908], [5.616, 8.517, 18.909], [7.341, 0.46, 22.095], [2.0, 3.291, 18.931], [7.337, 9.706, 20.508], [2.242, 0.588, 18.678], [5.609, 3.127, 18.732], [7.061, 3.717, 16.643], [5.589, 6.867, 22.526], [5.819, 7.09, 17.395], [3.84, 0.458, 22.094], [9.351, 1.288, 15.625], [7.451, 10.103, 18.264], [2.143, 6.973, 17.174], [2.089, 8.297, 20.991], [9.09, 3.05, 21.01], [9.088, 4.424, 22.48], [2.091, 1.61, 22.53], [8.027, 4.867, 15.203], [5.59, 8.297, 20.99], [0.076, 10.362, 18.464], [5.729, 2.143, 16.764], [7.285, 4.56, 18.47], [5.273, 9.594, 15.416], [3.726, 4.321, 18.396], [3.78, 9.638, 18.384], [7.339, 5.716, 22.105], [3.839, 5.717, 22.104], [6.191, 6.032, 15.428], [9.089, 6.866, 22.526], [5.588, 9.671, 22.457], [6.451, 9.515, 13.914], [2.087, 4.424, 22.479], [5.59, 3.048, 21.011], [1.208, 8.052, 15.773], [5.468, 5.642, 18.698], [0.726, 1.53, 16.941], [0.339, 5.716, 22.104], [4.127, 8.261, 16.818], [3.837, 4.456, 20.525], [0.34, 0.46, 22.094], [7.553, 1.129, 16.787], [5.384, 0.363, 17.82], [9.552, 3.344, 15.38], [0.338, 4.458, 20.524], [5.589, 4.425, 22.479], [7.34, 4.458, 20.524], [2.137, 8.447, 18.692], [0.34, 1.935, 20.715], [9.092, 9.669, 22.459], [2.088, 6.866, 22.524], [5.147, 1.061, 15.13], [3.84, 7.18, 20.709], [0.338, 7.18, 20.707], [9.09, 8.295, 20.991], [7.738, 6.296, 17.574], [9.173, 3.845, 18.739], [2.091, 3.049, 21.01], [9.09, 1.609, 22.532], [7.339, 7.179, 20.708], [7.341, 1.934, 20.716], [4.069, 5.898, 13.908], [7.925, 4.396, 13.336], [0.527, 4.674, 18.407], [5.592, 1.609, 22.533], [2.09, 9.671, 22.459], [0.212, 6.597, 17.887], [9.038, 8.733, 18.746], [3.835, 9.705, 20.506], [0.796, 8.303, 12.562], [0.75, 4.428, 14.719], [3.529, 2.508, 17.091], [1.97, 2.895, 13.74], [2.924, 0.049, 16.354], [4.12, 2.202, 13.679], [1.924, 9.523, 14.597], [3.995, 5.649, 16.612], [9.364, 7.727, 16.753], [8.112, 1.109, 14.106]]}, "structure_after_r2SCAN": {"cell_angstrom": [10.5, 10.5, 28.0], "elements": "Si O O O O Si O Si O O O O O O O O Si O O O O Si Si O Si Si Si Si O O O O O O O O O Si O O O Si Si O O O Si O Si Si Si Si O O Si O O O O O O O Si Si O O Si Si O Si O O O O O O O Hf O O O O O O Hf Hf Hf Hf Hf Hf Hf O O Hf Hf Hf Hf Hf Hf Hf Hf Hf Hf O O O O O Hf O O O Hf O O Hf O O O O O O O O O O O O O Hf O O Hf O O O O O Hf O O O O O O In O O O In In O In O", "tags": "0000011001100101111111111000100010000001101111100111010010010100111111102211121211121211122221211111122122122111212211122212221222112222111221121111111111", "positions_angstrom": [[9.438, 1.567, 7.603], [3.667, 6.087, 7.762], [10.252, 8.343, 5.983], [7.912, 2.169, 7.756], [0.241, 3.894, 8.884], [1.545, 6.726, 11.965], [2.643, 5.578, 18.591], [0.986, 3.529, 7.511], [6.335, 0.138, 7.518], [7.142, 5.294, 11.002], [5.685, 7.201, 12.171], [3.45, 8.221, 9.286], [4.907, 9.695, 5.626], [1.005, 1.727, 11.461], [9.073, 8.654, 8.482], [2.832, 0.464, 13.068], [10.001, 8.92, 11.978], [9.806, 9.772, 16.425], [1.141, 6.063, 10.522], [4.06, 8.472, 13.977], [3.095, 7.174, 11.859], [6.297, 6.623, 10.787], [7.676, 10.326, 13.074], [1.269, 5.722, 13.125], [10.414, 5.146, 9.922], [6.342, 1.71, 7.873], [2.511, 9.424, 8.696], [1.383, 8.343, 6.186], [0.498, 0.606, 13.989], [2.467, 2.821, 7.633], [5.47, 8.047, 7.566], [5.261, 2.635, 7.057], [5.274, 2.315, 11.88], [9.355, 0.16, 6.822], [1.267, 4.969, 6.837], [10.402, 2.577, 6.747], [9.43, 6.233, 9.223], [3.481, 10.419, 6.038], [10.253, 1.352, 8.997], [1.835, 10.364, 9.797], [5.147, 6.301, 9.726], [2.72, 5.62, 6.516], [4.922, 5.128, 14.993], [9.659, 4.491, 11.195], [5.995, 1.692, 9.466], [7.072, 8.62, 16.388], [2.564, 1.195, 16.996], [7.583, 8.795, 6.237], [6.082, 9.27, 6.702], [6.487, 1.744, 11.015], [4.268, 7.209, 12.944], [8.76, 7.608, 9.645], [2.229, 6.995, 5.752], [10.068, 10.194, 11.013], [9.071, 9.065, 6.893], [2.196, 9.582, 5.467], [1.765, 4.68, 16.338], [1.453, 8.596, 7.792], [3.56, 4.339, 5.85], [7.195, 7.712, 9.996], [3.37, 10.364, 7.678], [9.449, 7.737, 11.087], [4.518, 7.212, 8.575], [3.714, 2.834, 6.536], [7.098, 0.335, 11.634], [8.947, 9.273, 13.111], [1.505, 1.441, 12.992], [8.128, 4.182, 11.622], [5.071, 3.539, 14.86], [0.536, 0.72, 10.259], [7.775, 2.739, 11.037], [3.457, 1.497, 5.606], [0.601, 9.49, 20.266], [4.105, 1.716, 20.474], [9.63, 6.064, 15.015], [9.281, 0.617, 18.72], [5.878, 8.332, 18.676], [7.604, 0.244, 21.854], [2.258, 3.095, 18.691], [7.6, 9.49, 20.267], [2.506, 0.396, 18.445], [5.848, 2.925, 18.513], [7.243, 3.547, 16.405], [5.852, 6.651, 22.285], [6.063, 6.91, 17.156], [4.103, 0.242, 21.853], [9.514, 1.19, 15.457], [7.736, 9.875, 17.997], [2.378, 6.782, 16.971], [2.352, 8.081, 20.75], [9.353, 2.834, 20.77], [9.351, 4.208, 22.239], [2.354, 1.394, 22.29], [8.186, 4.781, 15.048], [5.852, 8.081, 20.75], [0.327, 10.171, 18.244], [5.933, 1.979, 16.531], [7.528, 4.356, 18.23], [5.408, 9.497, 15.293], [3.973, 4.146, 18.178], [4.013, 9.44, 18.18], [7.602, 5.501, 21.864], [4.102, 5.501, 21.864], [6.344, 5.916, 15.17], [9.352, 6.65, 22.285], [5.851, 9.455, 22.217], [6.552, 9.414, 13.766], [2.35, 4.208, 22.239], [5.853, 2.833, 20.771], [1.366, 7.94, 15.646], [5.761, 5.466, 18.485], [0.951, 1.34, 16.741], [0.602, 5.5, 21.863], [4.329, 8.057, 16.63], [4.1, 4.241, 20.285], [0.603, 0.244, 21.853], [7.764, 0.989, 16.643], [5.576, 0.101, 17.442], [9.712, 3.236, 15.234], [0.601, 4.242, 20.284], [5.852, 4.209, 22.238], [7.603, 4.243, 20.284], [2.376, 8.252, 18.489], [0.602, 1.719, 20.474], [9.355, 9.453, 22.218], [2.351, 6.65, 22.283], [5.332, 0.955, 14.901], [4.102, 6.964, 20.468], [0.601, 6.964, 20.466], [9.352, 8.08, 20.75], [7.991, 6.033, 17.203], [9.417, 3.641, 18.498], [2.354, 2.833, 20.77], [9.353, 1.393, 22.292], [7.602, 6.964, 20.467], [7.604, 1.719, 20.476], [4.107, 5.821, 13.802], [7.96, 4.268, 13.212], [0.768, 4.468, 18.172], [5.855, 1.393, 22.292], [2.353, 9.456, 22.218], [0.432, 6.383, 17.675], [9.305, 8.511, 18.504], [4.098, 9.489, 20.265], [0.933, 8.282, 12.481], [0.843, 4.418, 14.542], [3.766, 2.319, 16.875], [2.077, 2.823, 13.655], [3.132, -0.118, 16.09], [4.218, 2.111, 13.543], [2.058, 9.405, 14.384], [4.232, 5.498, 16.454], [9.684, 7.559, 16.472], [8.225, 1.053, 13.974]]}, "run_times": ["melt and quench of 2 cells with the learned potential PET-MAD, 64 runs (154 atoms): 1,990 to 5,156 s each on 4 vCPUs (AMD EPYC, Intel Xeon).", "r²SCAN relaxation, 127 runs (154 atoms): 94 to 569 s each on 16 vCPUs (AMD EPYC, Intel Xeon).", "HSE06 single point, 4 runs (154 atoms): 332 to 412 s each on 16 vCPUs (AMD EPYC)."]}